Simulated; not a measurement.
{"formula": "CuInS2", "space_group": "I-42d", "property": "thermal expansion", "method": {"name": "the quasi-harmonic approximation to first order (Grüneisen's relation), by finite displacements in r²SCAN", "program": "The DFT code for the forces and stresses, with our own scripts for the phonons and their sums", "known_error": "In our test of r²SCAN on 31 insulators without moments, mostly simple and all bonded in three dimensions, the mean coefficient near 300 K was typically 9% from the measured one, and nine in ten were within 20%, while the seven whose axes were compared, all uniaxial, were typically 1 × 10⁻⁶/K off along an axis and 4 at worst, which a crystal that expands more may exceed."}, "notes": ["The phonons are frozen waves at 3 special wavevectors, in supercells of up to 32 atoms, with the crystal pulled and pushed by up to 0.8%.", "The modes and the stiffness are kept as at 0 K, so above 300 K a real crystal's coefficient usually rises further than these do.", "The full quasi-harmonic approximation, which lets the crystal soften as it swells, tends to overshoot in insulators. Here the full approximation takes each frequency as a straight line in the strain. In our test on seven cubic crystals, a fifth to a third of its rise over the first-order value came from that simplification.", "The listed modes are at the volume of 0 K, and their Grüneisen parameters are for pressure from all sides. A single mode's is less sure than a group's, above all at a low frequency.", "Left out are defects, melting and other changes of phase, and any anharmonicity beyond the modes' shift with strain.", "A mean coefficient is over the directions, and at one temperature unless a range is named. The bulk moduli are Reuss's bound. Those at 0 and 300 K are the static lattice's at those temperatures' volumes, so they have only the softening that comes from swelling. The modes are grouped by frequency, and their Grüneisen parameters are weighted by heat capacity. Those, the thermal pressures and any compliances are at the volume of 0 K with zero-point motion, and the mean coefficient is the thermal pressure over three times the modulus there.", "Wavevectors q are in the reciprocal axes of the conventional cell.", "The remaining notes are on the crystal's structure and ground state.", "r²SCAN puts Cu's and Ag's filled d levels too high, so such a compound's gap is typically 0.6 to 1.1 eV too narrow, and can close."], "structure": {"cell": {"a": 5.522, "c": 11.131}, "sites": [["Cu", "4a", 0, 0, 0], ["In", "4b", 0, 0, 0.5], ["S", "8d", 0.2217, 0.25, 0.125]], "relaxed_in": "r²SCAN", "starting_structure": "a measured one from the Crystallography Open Database"}, "values": {"mean_linear_expansion_at_300_K_1e-6_per_K": 9.1, "expansion_by_axis_at_300_K_1e-6_per_K": {"a": 8.5, "b": 8.5, "c": 10.2}, "thermal_pressure_by_axis_at_300_K_MPa_per_K": {"a": 1.9, "b": 1.9, "c": 2.0}, "compliances_at_0_K_per_TPa": {"S11 + S12": 13.8, "S13": -9.06, "S33": 22.5}, "mean_linear_expansion_by_temperature_1e-6_per_K": {"100 K": 4.1, "200 K": 7.9, "300 K": 9.1, "400 K": 9.6, "500 K": 9.8, "700 K": 10.1, "1000 K": 10.2, "1300 K": 10.2}, "mean_linear_expansion_from_300_to_1000_K_1e-6_per_K": 9.9, "fully_quasi_harmonic_expansion_at_300_K_1e-6_per_K": 9.6, "mean_gruneisen_parameter_at_300_K": 1.1, "mean_frequency_by_half_of_the_modes_cm-1": {"lower": 89, "upper": 287}, "gruneisen_parameter_by_half_of_the_modes": {"lower": 0.5, "upper": 1.8}, "part_of_mean_expansion_by_half_of_the_modes_1e-6_per_K": {"lower": 2.2, "upper": 6.9}, "thermal_pressure_at_300_K_MPa_per_K": 2.0, "zero_point_swelling_percent_of_volume": 0.55, "volume_at_300_K_Å3_per_atom": 21.43, "density_at_300_K_g_per_cm3": 4.7, "static_bulk_modulus_GPa": 74, "bulk_modulus_at_0_K_GPa": 72, "bulk_modulus_at_300_K_GPa": 70, "heat_capacity_at_constant_pressure_at_300_K_J_per_K_mol_atoms": 23.1, "specific_heat_at_300_K_J_per_g_K": 0.382, "calculated_wavevectors": [{"at": "q = (0, 0, 1/2)", "percent_of_zone": 25.0, "modes_as_cm-1_and_gruneisen_parameter": [[39, -0.3], [39, -0.3], [64, 1.5], [70, -0.6], [70, -0.6], [78, -0.4], [78, -0.4], [79, 0.2], [87, 0.4], [140, 2.3], [140, 2.3], [143, 1.8], [241, 2.58], [241, 2.58], [249, 2.48], [271, 2.1], [289, 1.64], [289, 1.64], [293, 1.56], [307, 1.35], [307, 1.35], [308, 1.4], [321, 1.33], [333, 1.17]]}, {"at": "q = (1/2, 0, 0)", "percent_of_zone": 50.0, "modes_as_cm-1_and_gruneisen_parameter": [[56, -1.1], [60, -0.7], [63, -0.5], [64, -0.1], [80, 0.5], [84, 0.4], [86, 0.8], [91, 0.2], [113, 2.0], [130, 1.8], [134, 1.7], [141, 2.1], [240, 2.83], [249, 2.41], [250, 2.48], [262, 2.16], [277, 1.78], [287, 1.5], [297, 1.25], [298, 1.51], [317, 1.36], [321, 1.35], [325, 1.35], [325, 1.35]]}, {"at": "q = (1/2, 1/2, 1/2)", "percent_of_zone": 25.0, "modes_as_cm-1_and_gruneisen_parameter": [[57, -1.1], [57, -1.1], [60, -0.8], [60, -0.8], [71, 0.2], [71, 0.2], [74, 0.1], [74, 0.1], [132, 2.3], [132, 2.3], [136, 1.5], [136, 1.5], [241, 2.7], [241, 2.7], [253, 2.26], [253, 2.26], [287, 1.65], [287, 1.65], [296, 1.41], [296, 1.41], [315, 1.29], [315, 1.29], [321, 1.43], [321, 1.43]]}]}, "measured": ["The measured bulk modulus is 75 GPa, at room temperature (quoted by Elalfy et al., Materials, 2019).", "Measured: bulk modulus 71.1 GPa (chalcopyrite).", "Measured: density 4.75 g/cm³ (chalcopyrite).", "Measured: density 4.74 g/cm³ (roquesite, X-ray density).", "Measured: volume 21.22 Å³/atom (diffraction).", "Measured: volume 21.20 Å³/atom (diffraction)."], "ground_state": {"method": "r²SCAN", "program": "dft", "energy_above_hull_meV_per_atom": 0, "magnetic_order": "none"}, "notes_on_the_results": {"notes": ["As a check, a set that samples the zone more coarsely (2 special wavevectors, in supercells of up to 16 atoms) gives a mean coefficient of 8.9 × 10⁻⁶/K and a mean Grüneisen parameter of 1.07, both at 300 K. Along an axis the two sets' coefficients differ by up to 0.3 × 10⁻⁶/K. Both sets were chosen by the learned potentials PET-OMAD and PET-MAD, which give 4.9 and 7.3 × 10⁻⁶/K for the mean coefficient at 300 K, on structures that the potentials relaxed and DFT didn't.", "In the coarser set of wavevectors, the Grüneisen parameters of the groups of modes differ by up to 0.05, and their mean frequencies by up to 1%.", "Modes with a negative Grüneisen parameter cancel 10% of what the rest adds to the mean coefficient. In the coarser set that share is 11%.", "In DFT the crystal has no imaginary mode at the wavevectors that were calculated for these numbers, near the volume that zero-point motion gives it. It is stable throughout the zone in the learned potentials PET-OMAD, PET-MAD and PET-OMat, on structures that the potentials relaxed and DFT didn't.", "A separate calculation of its harmonic spectrum, by frozen waves, found no imaginary mode at its own wavevectors."]}, "run_times": {"this_property": ["The learned potential PET-OMAD, relaxation, and quasi-harmonic phonons in supercells (8-atom unit cell): 1.8 min on 4 vCPUs (AMD EPYC).", "The learned potential PET-MAD, relaxation, and quasi-harmonic phonons in supercells (8-atom unit cell): 2.7 min on 4 vCPUs (AMD EPYC).", "The learned potential PET-OMat, relaxation, and quasi-harmonic phonons in supercells (8-atom unit cell): 3.5 min on 4 vCPUs (AMD EPYC).", "r²SCAN single point, 12 runs (8 atoms, 392 k-points): 16 to 19 s each on 4 vCPUs (AMD EPYC), summing to 3.4 min.", "r²SCAN single point, 120 runs: from 19 s (16 atoms, 160 k-points) to 2.1 min (32 atoms, 96 k-points) on 16 vCPUs, summing to 80 min.", "Together these used 22 vCPU-hours."]}}